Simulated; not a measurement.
{"formula": "Fr2GdF6", "space_group": "P-62m", "property": "Mössbauer parameters", "of": {"nucleus": "155Gd"}, "method": {"name": "r²SCAN", "program": "dft", "known_error": "In our tests its isomer shifts missed 17 measured ones by 0.02 mm/s on average, of a range of 0.7."}, "notes": ["The parameters are for atoms at rest. Velocities are for the γ ray of 86.5 keV. The coupling is eQVzz, for the ground level's tabulated quadrupole moment Q of +1270 mb (Stone, IAEA, INDC(NDS)-0833, 2021).", "The isomer shift is against a source in SmPd₃, from the density at the nucleus by a straight line that is fitted to the measured shifts of 17 sites. Thirteen of those sites are in closely related silicides, and none is in an oxide. In our tests on three metals, Vzz was 0.4 to 1.6 times the measured one.", "Spin–orbit coupling is left out, which can move the gradients at and beside Gd. In our tests it moved some heavy elements' by next to nothing, and Bi's in Bi₂Se₃ by over half.", "The gradients are those of the magnetic state, whose order, uneven filling of the orbitals or slight distortion can give a site a gradient or an asymmetry that the structure's symmetry forbids.", "The remaining notes are on the crystal's structure and ground state.", "Nearly all the compounds of Fr from which the hull is built are copies of like elements' compounds, so a missing competing phase is likelier than usual.", "Without a U, r²SCAN can turn an insulating oxide or halide with moments into a metal.", "r²SCAN can choose the wrong magnetic order in a metal."], "values": {"sites": {"Gd": {"isomer_shift_mm_per_s": 0.63, "quadrupole_coupling_mm_per_s": -0.44, "Vzz_1e21_V_per_m2": -1.01, "asymmetry": 0, "Vzz_axis": "along c"}}}, "structure": {"cell": {"a": 7.333, "c": 3.798}, "sites": [["Fr", "2c", "1/3", "2/3", 0], ["Gd", "1b", 0, 0, 0.5], ["F", "3f", 0.205, 0, 0], ["F", "3g", 0.6891, 0, 0.5]], "relaxed_in": "r²SCAN", "starting_structure": "a guess, made by putting other elements into another crystal's structure, with its cell estimated from like compounds, by learned potentials and a fit to DFT's volumes"}, "ground_state": {"method": "r²SCAN", "program": "dft", "energy_above_hull_meV_per_atom": 62, "magnetic_order": "ferromagnetic"}, "notes_on_the_results": {"notes": ["No hyperfine field is given, since in our tests at Eu and Gd its contact part was 3 to 8 times the whole measured field."]}, "run_times": {"this_property": ["r²SCAN single point with electric field gradients, 2 runs (9 atoms, spin-polarised): 37 s (1,377 k-points) and 3.0 min (2,662 k-points) on 16 vCPUs."]}}